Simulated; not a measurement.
{"formula": "Tl6Fe3Cl14", "space_group": "P1", "property": "magnetic ordering temperature, exchange couplings and magnons", "method": {"name": "r²SCAN+U+rVV10 (U = 2.5 eV on Fe) fit to collinear orders' energies, with a classical Monte Carlo", "program": "The DFT code and UppASD 6.0.2", "known_error": "On oxides and fluorides with a U it was mostly too low, and came within a quarter of the measured ordering temperature for 7 of 9 in our first test but only 1 of 11 in a second, where it gave 0.1 to 2 times the measured one, and it was far too high for a ferromagnetic iodide."}, "notes": ["These values belong to the calculated collinear order, which may well not be the real one, and another order would have others.", "The couplings are from the energies of collinear orders, with the relaxed crystal held. 38 runs were made, in cells of up to 46 atoms. The k-meshes have 8 to 16 points.", "In a ferrimagnet the Curie–Weiss temperature describes only the susceptibility far above the transition, and says little about the transition itself.", "The Curie–Weiss temperature is much rougher than an ordering temperature, and can have the wrong sign where couplings compete.", "A coupling's neighbours are the number of such pairs that an atom of its first site has, on average.", "With a U the couplings and magnons may still be too strong. Classical spins order too low, which can hide that in the temperature.", "An element's sites are numbered as they come in the structure.", "The values leave out spin–orbit coupling.", "The remaining notes are on the crystal's structure and ground state.", "In our tests on five chlorides and bromides, the gap in r²SCAN with a U was up to 1.5 eV too narrow.", "r²SCAN+U+rVV10 can choose the wrong magnetic order, or give one to a crystal that really has none.", "With a U, an order of the d orbitals can distort a crystal far more than it really does."], "caution": "Some of these results are doubtful; see the notes after them.", "values": {"curie_temperature_K": 6.4, "mean_field_temperature_K": 9.4, "curie_weiss_temperature_K": -1.2, "model_keeps_the_order": true, "magnon_bandwidth_meV": 1.6, "spin_wave_stiffness_meV_Å2": 17, "exchange_stiffness_pJ_per_m": 0.04, "mean_spins_with_what_they_induce_μB": {"Fe3": 5.0, "Fe1": 5.0, "Fe2": 4.0}, "chief_couplings": [{"pair": "Fe3–Fe3", "distance_Å": 5.98, "neighbours": 2, "spins": "parallel", "J_meV": 0.58}, {"pair": "Fe1–Fe1", "distance_Å": 5.98, "neighbours": 2, "spins": "parallel", "J_meV": 0.56}, {"pair": "Fe3–Fe2", "distance_Å": 6.72, "neighbours": 1, "spins": "parallel", "J_meV": 0.14}, {"pair": "Fe3–Fe2", "distance_Å": 6.77, "neighbours": 1, "spins": "parallel", "J_meV": 0.1}, {"pair": "Fe3–Fe2", "distance_Å": 6.79, "neighbours": 1, "spins": "parallel", "J_meV": 0.03}, {"pair": "Fe3–Fe2", "distance_Å": 7.77, "neighbours": 1, "spins": "parallel", "J_meV": -0.09}, {"pair": "Fe3–Fe2", "distance_Å": 7.81, "neighbours": 1, "spins": "parallel", "J_meV": -0.08}, {"pair": "Fe3–Fe1", "distance_Å": 7.09, "neighbours": 1, "spins": "opposed", "J_meV": -0.3}, {"pair": "Fe3–Fe1", "distance_Å": 7.13, "neighbours": 1, "spins": "opposed", "J_meV": -0.31}, {"pair": "Fe3–Fe1", "distance_Å": 7.15, "neighbours": 1, "spins": "opposed", "J_meV": -0.18}, {"pair": "Fe3–Fe1", "distance_Å": 7.21, "neighbours": 1, "spins": "opposed", "J_meV": -0.19}, {"pair": "Fe3–Fe1", "distance_Å": 7.25, "neighbours": 1, "spins": "opposed", "J_meV": -0.19}, {"pair": "Fe3–Fe1", "distance_Å": 7.28, "neighbours": 1, "spins": "opposed", "J_meV": -0.05}, {"pair": "Fe1–Fe2", "distance_Å": 8.12, "neighbours": 1, "spins": "opposed", "J_meV": -0.17}, {"pair": "Fe1–Fe2", "distance_Å": 8.15, "neighbours": 1, "spins": "opposed", "J_meV": -0.17}, {"pair": "Fe1–Fe2", "distance_Å": 8.17, "neighbours": 1, "spins": "opposed", "J_meV": -0.17}]}, "structure": {"cell": {"a": 5.979, "b": 11.276, "c": 11.289, "alpha": 60.57, "beta": 89.91, "gamma": 89.89}, "sites": [["Tl", "1a", 0, 0, 0], ["Tl", "1a", 0.0004, 0.4298, 0.1032], ["Tl", "1a", 0.5313, 0.7836, 0.8755], ["Tl", "1a", 0.5318, 0.3059, 0.4471], ["Tl", "1a", 0.5344, 0.8733, 0.3523], ["Tl", "1a", 0.9991, 0.5287, 0.5747], ["Fe", "1a", 0.0818, 0.9877, 0.5579], ["Fe", "1a", 0.2674, 0.6534, 0.2257], ["Fe", "1a", 0.5567, 0.3192, 0.8929], ["Cl", "1a", 0.0393, 0.4373, 0.3657], ["Cl", "1a", 0.0395, 0.7294, 0.0082], ["Cl", "1a", 0.0404, 0.7879, 0.2997], ["Cl", "1a", 0.1884, 0.3193, 0.8918], ["Cl", "1a", 0.1981, 0.1165, 0.346], ["Cl", "1a", 0.2005, 0.0698, 0.6889], ["Cl", "1a", 0.2004, 0.7759, 0.6374], ["Cl", "1a", 0.4952, 0.5213, 0.1487], ["Cl", "1a", 0.4948, 0.5746, 0.4437], ["Cl", "1a", 0.4949, 0.8709, 0.0872], ["Cl", "1a", 0.6763, 0.1881, 0.1037], ["Cl", "1a", 0.6768, 0.53, 0.817], ["Cl", "1a", 0.6803, 0.2408, 0.7594], ["Cl", "1a", 0.7132, 0.9874, 0.5591]], "relaxed_in": "r²SCAN+U+rVV10 (U = 2.5 eV on Fe)", "starting_structure": "a calculated one from the Alexandria database"}, "ground_state": {"method": "r²SCAN+U+rVV10", "program": "dft", "energy_above_hull_meV_per_atom": 23, "magnetic_order": "ferrimagnetic", "kind_of_order_is_decided_in_this_method": false}, "notes_on_the_results": {"notes": ["They are fitted to E = −Σ J e·e over pairs of unit vectors, so a positive J favours parallel spins. There are 21 couplings, out to 8.2 Å, which take in those of longer bonds. Of the couplings, 5 are too small to tell from none, and taken as none. The fit misses the energies by 0.03 meV per spin, where those energies span 1.8 meV per spin. So large a misfit could hide weak couplings that matter, so the results are rough.", "All of one atom's couplings add up to: Fe3 +2.48, Fe1 +2.85, Fe2 +0.62 meV. In such a sum each counts as positive where it favours this order. In the model, parallel spins lie 1.2 meV per spin above this order, with the structure held.", "In the model this order is stable against every small turn, so no spiral, canting or other order lies lower.", "The magnons are from linear spin-wave theory without anisotropy. Their stiffness is the geometric mean of three principal values that run from 12 to 21 meV Å².", "With the same couplings, quantum spins that all had one S would have mean-field and Curie–Weiss temperatures (S + 1)/S times as large as these classical ones. But the model's moments differ in size, and if the real spins do too, no such factor holds.", "The remaining notes are on the crystal's structure and ground state.", "The crystal's relaxation began in space group P3 with 23 atoms in the primitive cell, and didn't keep that symmetry.", "The magnetic order is undecided, since the lowest states are too close to rank with confidence."]}, "run_times": {"this_property": ["r²SCAN+U+rVV10 single point, 38 runs (spin-polarised): from 24 s (23 atoms, 16 k-points) to 3.4 min (46 atoms, 8 k-points) on 16 vCPUs (Intel Xeon), summing to 49 min.", "UppASD, classical Heisenberg Monte Carlo temperature scan with the model's ground state and spin waves (3 spins and 16 couplings per cell, supercells of some thousands of spins): 14 s on 16 vCPUs (Intel Xeon).", "Together these used 13 vCPU-hours."]}}